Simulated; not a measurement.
{"material": "amorphous Y₁O₀.₉₁N₀.₃₉ on GaN", "family": "amorphous insulators on GaN and silicon carbide", "design": {"channel": "GaN", "host": "Y", "guest": null, "share": 0.1, "nitrogen": 0.3}, "what": "one periodic stack of amorphous Y₁O₀.₉₁N₀.₃₉ and GaN(0001), with two interfaces", "formula": "Ga120Y46H18N140O48", "method": "Quenched from the melt with the learned potential PET-MAD, and partly relaxed in r²SCAN with the channel's inner planes held. The barriers use this stack's line-up, HSE06 edges for the channel, and dielectric-dependent PBE0 edges for the vibrating glass. The channel is two mirrored halves, whose backs are capped with hydrogen and face each other across a gap.", "check_against_measurements": {"summary": "Barriers for holes were compared with 18 photoemission values from three groups, mostly of simple oxides on GaN. A change of insulator within one group's values was 0.63 eV off, against 1.03 eV for predicting no change, but among the metal oxides alone it was hardly better than predicting no change. Barriers for electrons failed the same check (1.6 eV off, no better than no change), and oxynitrides, the interface's own dipole and the other properties are unchecked.", "properties": {"barrier for holes": {"bar": "missed, with an error in a change of 0.63 eV, where 0.5 was allowed and predicting no change gives 1.03", "least_change_taken_as_resolved": "0.65 eV"}}, "failed": {"barrier for electrons": "an error in a change of 1.63 eV, against a bar of 0.50 and 1.60 for predicting no change"}}, "known_limit": "Against 12 measured cases on GaN and SiC, ten of this method's conduction edges were within about 0.8 eV, as often high as low. MgO's was about 3 eV too low, and that of an oxide of Al and Ti 1.5 eV too high. So a change in the barrier for electrons between insulators was no better than predicting none.", "caveats": ["By our own rule, a cell is partly crystallised if its cations' strongest Bragg peak is over half a perfect crystal's. Glassy ones have 0.15 to 0.4 of it, and some lie between.", "The hybrid's gaps of these glasses can miss those of real films by about 2 eV either way. Silica's is 9.9 eV against a measured 8.9 (Afanas'ev and Stesmans, 2000), and MgO's barriers on GaN are 2.3 eV for holes and 0.1 for electrons, against a measured 1.2 and 2.8 (Supardan and colleagues, 2019)."], "quench_ps": 13.8, "partly_crystallised": false, "strongest_bragg_peak_of_the_cations": 0.374, "barriers_ev": {"electrons": 0.284, "holes": 0.002}, "r2scan_gap_at_one_k_point_ev": 1.63, "largest_force_left_ev_angstrom": 0.1, "structure_from_learned_potential": {"lattice_angstrom": [[9.567, 5.524, 0.0], [-9.567, 5.524, 0.0], [0.0, 0.0, 47.707]], "sites_fractional": [["Ga", 0.0166, 0.512, 0.5914], ["Ga", 0.1627, 0.842, 0.5904], ["Ga", 0.9997, 0.0024, 0.5805], ["Ga", 0.1532, 0.3196, 0.5907], ["Ga", 0.3308, 0.6655, 0.5818], ["Ga", 0.3467, 0.1742, 0.5891], ["Ga", 0.4957, 0.5047, 0.5884], ["Ga", 0.6812, 0.8455, 0.5916], ["Ga", 0.4855, 0.9813, 0.591], ["Ga", 0.6817, 0.3216, 0.5891], ["Ga", 0.8231, 0.6524, 0.5892], ["Ga", 0.8269, 0.1806, 0.5892], ["N", 0.1707, 0.6804, 0.5738], ["N", 0.3311, 0.0009, 0.5757], ["N", 0.1748, 0.1664, 0.5742], ["N", 0.3216, 0.4909, 0.5748], ["N", 0.5059, 0.828, 0.575], ["N", 0.5139, 0.3425, 0.5766], ["N", 0.667, 0.6702, 0.576], ["N", 0.837, 0.014, 0.5742], ["N", 0.6502, 0.1483, 0.5731], ["N", 0.8412, 0.4974, 0.5757], ["N", 0.9898, 0.8268, 0.5752], ["N", 0.9998, 0.3387, 0.5752], ["Ga", 0.1651, 0.6678, 0.5331], ["Ga", 0.3337, 0.0001, 0.5345], ["Ga", 0.1699, 0.1688, 0.533], ["Ga", 0.3317, 0.4974, 0.5333], ["Ga", 0.5027, 0.8351, 0.5336], ["Ga", 0.5029, 0.3347, 0.5346], ["Ga", 0.6671, 0.6679, 0.5345], ["Ga", 0.8314, 0.0019, 0.5331], ["Ga", 0.6643, 0.1642, 0.5333], ["Ga", 0.8345, 0.4991, 0.5344], ["Ga", 0.999, 0.8304, 0.5333], ["Ga", 0.9999, 0.3342, 0.5344], ["N", 0.0, 0.5, 0.5203], ["N", 0.1667, 0.8333, 0.5203], ["N", 0.0, 0.0, 0.5203], ["N", 0.1667, 0.3333, 0.5203], ["N", 0.3333, 0.6667, 0.5203], ["N", 0.3333, 0.1667, 0.5203], ["N", 0.5, 0.5, 0.5203], ["N", 0.6667, 0.8333, 0.5203], ["N", 0.5, 0.0, 0.5203], ["N", 0.6667, 0.3333, 0.5203], ["N", 0.8333, 0.6667, 0.5203], ["N", 0.8333, 0.1667, 0.5203], ["Ga", 0.0, 0.5, 0.4792], ["Ga", 0.1667, 0.8333, 0.4792], ["Ga", 0.0, 0.0, 0.4792], ["Ga", 0.1667, 0.3333, 0.4792], ["Ga", 0.3333, 0.6667, 0.4792], ["Ga", 0.3333, 0.1667, 0.4792], ["Ga", 0.5, 0.5, 0.4792], ["Ga", 0.6667, 0.8333, 0.4792], ["Ga", 0.5, 0.0, 0.4792], ["Ga", 0.6667, 0.3333, 0.4792], ["Ga", 0.8333, 0.6667, 0.4792], ["Ga", 0.8333, 0.1667, 0.4792], ["N", 0.1667, 0.6667, 0.4658], ["N", 0.3333, 1.0, 0.4658], ["N", 0.1667, 0.1667, 0.4658], ["N", 0.3333, 0.5, 0.4658], ["N", 0.5, 0.8333, 0.4658], ["N", 0.5, 0.3333, 0.4658], ["N", 0.6667, 0.6667, 0.4658], ["N", 0.8333, 1.0, 0.4658], ["N", 0.6667, 0.1667, 0.4658], ["N", 0.8333, 0.5, 0.4658], ["N", 0.0, 0.8333, 0.4658], ["N", 1.0, 0.3333, 0.4658], ["Ga", 0.1667, 0.6667, 0.4248], ["Ga", 0.3333, 1.0, 0.4248], ["Ga", 0.1667, 0.1667, 0.4248], ["Ga", 0.3333, 0.5, 0.4248], ["Ga", 0.5, 0.8333, 0.4248], ["Ga", 0.5, 0.3333, 0.4248], ["Ga", 0.6667, 0.6667, 0.4248], ["Ga", 0.8333, 1.0, 0.4248], ["Ga", 0.6667, 0.1667, 0.4248], ["Ga", 0.8333, 0.5, 0.4248], ["Ga", 0.0, 0.8333, 0.4248], ["Ga", 1.0, 0.3333, 0.4248], ["N", 0.0, 0.5, 0.4114], ["N", 0.1667, 0.8333, 0.4114], ["N", 0.0, 0.0, 0.4114], ["N", 0.1667, 0.3333, 0.4114], ["N", 0.3333, 0.6667, 0.4114], ["N", 0.3333, 0.1667, 0.4114], ["N", 0.5, 0.5, 0.4114], ["N", 0.6667, 0.8333, 0.4114], ["N", 0.5, 0.0, 0.4114], ["N", 0.6667, 0.3333, 0.4114], ["N", 0.8333, 0.6667, 0.4114], ["N", 0.8333, 0.1667, 0.4114], ["Ga", 0.0, 0.5, 0.3704], ["Ga", 0.1667, 0.8333, 0.3704], ["Ga", 0.0, 0.0, 0.3704], ["Ga", 0.1667, 0.3333, 0.3704], ["Ga", 0.3333, 0.6667, 0.3704], ["Ga", 0.3333, 0.1667, 0.3704], ["Ga", 0.5, 0.5, 0.3704], ["Ga", 0.6667, 0.8333, 0.3704], ["Ga", 0.5, 0.0, 0.3704], ["Ga", 0.6667, 0.3333, 0.3704], ["Ga", 0.8333, 0.6667, 0.3704], ["Ga", 0.8333, 0.1667, 0.3704], ["N", 0.1667, 0.6667, 0.3569], ["N", 0.3333, 1.0, 0.3569], ["N", 0.1667, 0.1667, 0.3569], ["N", 0.3333, 0.5, 0.3569], ["N", 0.5, 0.8333, 0.3569], ["N", 0.5, 0.3333, 0.3569], ["N", 0.6667, 0.6667, 0.3569], ["N", 0.8333, 1.0, 0.3569], ["N", 0.6667, 0.1667, 0.3569], ["N", 0.8333, 0.5, 0.3569], ["N", 0.0, 0.8333, 0.3569], ["N", 1.0, 0.3333, 0.3569], ["H", 0.3333, 1.0, 0.3356], ["H", 0.1667, 0.1667, 0.3356], ["H", 0.3333, 0.5, 0.3356], ["H", 0.5, 0.8333, 0.3356], ["H", 0.6667, 0.6667, 0.3356], ["H", 0.6667, 0.1667, 0.3356], ["H", 0.8333, 0.5, 0.3356], ["H", 0.0, 0.8333, 0.3356], ["H", 1.0, 0.3333, 0.3356], ["Ga", 0.0036, 0.4936, 0.0085], ["Ga", 0.1477, 0.8157, 0.9986], ["Ga", 0.9984, 0.9992, 0.0006], ["Ga", 0.1751, 0.3293, 0.9944], ["Ga", 0.3309, 0.6641, 0.998], ["Ga", 0.339, 0.1506, 0.9939], ["Ga", 0.4992, 0.5023, 0.9943], ["Ga", 0.664, 0.8529, 0.9984], ["Ga", 0.5069, 0.986, 0.9993], ["Ga", 0.6615, 0.332, 0.9995], ["Ga", 0.8369, 0.6736, 0.0051], ["Ga", 0.8333, 0.1732, 0.0015], ["N", 0.1668, 0.6629, 0.0143], ["N", 0.329, 0.982, 0.0111], ["N", 0.1744, 0.162, 0.0107], ["N", 0.3342, 0.4985, 0.0109], ["N", 0.4908, 0.8196, 0.016], ["N", 0.4963, 0.3335, 0.011], ["N", 0.6672, 0.6743, 0.0097], ["N", 0.8351, 0.0064, 0.0142], ["N", 0.6615, 0.1669, 0.0135], ["N", 0.8345, 0.5005, 0.0124], ["N", 0.9994, 0.8361, 0.0157], ["N", 0.0083, 0.3306, 0.0148], ["Ga", 0.1703, 0.6694, 0.0553], ["Ga", 0.3333, 0.9985, 0.0528], ["Ga", 0.1693, 0.1671, 0.0525], ["Ga", 0.3331, 0.4996, 0.0525], ["Ga", 0.4985, 0.8317, 0.0553], ["Ga", 0.4973, 0.3329, 0.0527], ["Ga", 0.6635, 0.6674, 0.0535], ["Ga", 0.8334, 0.0001, 0.0546], ["Ga", 0.6652, 0.166, 0.0545], ["Ga", 0.8317, 0.4989, 0.0558], ["Ga", 0.0018, 0.8355, 0.0559], ["Ga", 0.002, 0.3304, 0.0555], ["N", 0.0, 0.5, 0.0679], ["N", 0.1667, 0.8333, 0.0679], ["N", 0.0, 0.0, 0.0679], ["N", 0.1667, 0.3333, 0.0679], ["N", 0.3333, 0.6667, 0.0679], ["N", 0.3333, 0.1667, 0.0679], ["N", 0.5, 0.5, 0.0679], ["N", 0.6667, 0.8333, 0.0679], ["N", 0.5, 0.0, 0.0679], ["N", 0.6667, 0.3333, 0.0679], ["N", 0.8333, 0.6667, 0.0679], ["N", 0.8333, 0.1667, 0.0679], ["Ga", 0.0, 0.5, 0.1089], ["Ga", 0.1667, 0.8333, 0.1089], ["Ga", 0.0, 0.0, 0.1089], ["Ga", 0.1667, 0.3333, 0.1089], ["Ga", 0.3333, 0.6667, 0.1089], ["Ga", 0.3333, 0.1667, 0.1089], ["Ga", 0.5, 0.5, 0.1089], ["Ga", 0.6667, 0.8333, 0.1089], ["Ga", 0.5, 0.0, 0.1089], ["Ga", 0.6667, 0.3333, 0.1089], ["Ga", 0.8333, 0.6667, 0.1089], ["Ga", 0.8333, 0.1667, 0.1089], ["N", 0.1667, 0.6667, 0.1223], ["N", 0.3333, 1.0, 0.1223], ["N", 0.1667, 0.1667, 0.1223], ["N", 0.3333, 0.5, 0.1223], ["N", 0.5, 0.8333, 0.1223], ["N", 0.5, 0.3333, 0.1223], ["N", 0.6667, 0.6667, 0.1223], ["N", 0.8333, 1.0, 0.1223], ["N", 0.6667, 0.1667, 0.1223], ["N", 0.8333, 0.5, 0.1223], ["N", 0.0, 0.8333, 0.1223], ["N", 1.0, 0.3333, 0.1223], ["Ga", 0.1667, 0.6667, 0.1633], ["Ga", 0.3333, 1.0, 0.1633], ["Ga", 0.1667, 0.1667, 0.1633], ["Ga", 0.3333, 0.5, 0.1633], ["Ga", 0.5, 0.8333, 0.1633], ["Ga", 0.5, 0.3333, 0.1633], ["Ga", 0.6667, 0.6667, 0.1633], ["Ga", 0.8333, 1.0, 0.1633], ["Ga", 0.6667, 0.1667, 0.1633], ["Ga", 0.8333, 0.5, 0.1633], ["Ga", 0.0, 0.8333, 0.1633], ["Ga", 1.0, 0.3333, 0.1633], ["N", 0.0, 0.5, 0.1767], ["N", 0.1667, 0.8333, 0.1767], ["N", 0.0, 0.0, 0.1767], ["N", 0.1667, 0.3333, 0.1767], ["N", 0.3333, 0.6667, 0.1767], ["N", 0.3333, 0.1667, 0.1767], ["N", 0.5, 0.5, 0.1767], ["N", 0.6667, 0.8333, 0.1767], ["N", 0.5, 0.0, 0.1767], ["N", 0.6667, 0.3333, 0.1767], ["N", 0.8333, 0.6667, 0.1767], ["N", 0.8333, 0.1667, 0.1767], ["Ga", 0.0, 0.5, 0.2178], ["Ga", 0.1667, 0.8333, 0.2178], ["Ga", 0.0, 0.0, 0.2178], ["Ga", 0.1667, 0.3333, 0.2178], ["Ga", 0.3333, 0.6667, 0.2178], ["Ga", 0.3333, 0.1667, 0.2178], ["Ga", 0.5, 0.5, 0.2178], ["Ga", 0.6667, 0.8333, 0.2178], ["Ga", 0.5, 0.0, 0.2178], ["Ga", 0.6667, 0.3333, 0.2178], ["Ga", 0.8333, 0.6667, 0.2178], ["Ga", 0.8333, 0.1667, 0.2178], ["N", 0.1667, 0.6667, 0.2312], ["N", 0.3333, 1.0, 0.2312], ["N", 0.1667, 0.1667, 0.2312], ["N", 0.3333, 0.5, 0.2312], ["N", 0.5, 0.8333, 0.2312], ["N", 0.5, 0.3333, 0.2312], ["N", 0.6667, 0.6667, 0.2312], ["N", 0.8333, 1.0, 0.2312], ["N", 0.6667, 0.1667, 0.2312], ["N", 0.8333, 0.5, 0.2312], ["N", 0.0, 0.8333, 0.2312], ["N", 1.0, 0.3333, 0.2312], ["H", 0.3333, 1.0, 0.2526], ["H", 0.1667, 0.1667, 0.2526], ["H", 0.3333, 0.5, 0.2526], ["H", 0.5, 0.8333, 0.2526], ["H", 0.6667, 0.6667, 0.2526], ["H", 0.6667, 0.1667, 0.2526], ["H", 0.8333, 0.5, 0.2526], ["H", 0.0, 0.8333, 0.2526], ["H", 1.0, 0.3333, 0.2526], ["O", 0.2902, 0.8263, 0.7804], ["Y", 0.8039, 0.9919, 0.8781], ["Y", 0.6682, 0.3612, 0.6564], ["O", 0.8558, 0.2385, 0.9653], ["Y", 0.2604, 0.2552, 0.7853], ["Y", 0.7717, 0.5855, 0.737], ["O", 0.9532, 0.9657, 0.963], ["O", 0.1935, 0.7637, 0.6792], ["O", 0.2734, 0.6133, 0.8358], ["O", 0.9899, 0.0241, 0.9044], ["Y", 0.9045, 0.5439, 0.8199], ["O", 0.9987, 0.4936, 0.8553], ["O", 0.8057, 0.32, 0.8015], ["O", 0.6492, 0.3403, 0.7386], ["N", 0.1039, 0.249, 0.6279], ["N", 0.8852, 0.0882, 0.7908], ["Y", 0.4687, 0.7457, 0.86], ["N", 0.5201, 0.1787, 0.8329], ["Y", 0.4954, 0.3264, 0.9343], ["O", 0.3498, 0.889, 0.8537], ["Y", 0.6079, 0.292, 0.7872], ["O", 0.8089, 0.137, 0.9112], ["O", 0.4759, 0.3892, 0.7976], ["Y", 0.1878, 0.173, 0.8849], ["Y", 0.3127, 0.6865, 0.654], ["Y", 0.3196, 0.3385, 0.6525], ["N", 0.1669, 0.3233, 0.9552], ["Y", 0.6486, 0.6446, 0.8111], ["Y", 0.2903, 0.8876, 0.9403], ["O", 0.6615, 0.2756, 0.9044], ["N", 0.5253, 0.4391, 0.6822], ["Y", 0.0666, 0.7711, 0.7766], ["O", 0.0032, 0.4756, 0.9175], ["O", 0.4661, 0.5351, 0.6259], ["Y", 0.8891, 0.531, 0.9447], ["O", 0.2984, 0.3111, 0.7369], ["Y", 0.4382, 0.9225, 0.7459], ["O", 0.5328, 0.074, 0.7803], ["Y", 0.0976, 0.9213, 0.709], ["O", 0.1815, 0.3958, 0.7935], ["Y", 0.7667, 0.9037, 0.7009], ["N", 0.4383, 0.9146, 0.6297], ["O", 0.4089, 0.2518, 0.8899], ["Y", 0.9861, 0.8518, 0.9287], ["Y", 0.3327, 0.9798, 0.8145], ["N", 0.3858, 0.118, 0.9563], ["Y", 0.7567, 0.2181, 0.7103], ["O", 0.9001, 0.8217, 0.6761], ["Y", 0.9956, 0.0053, 0.8197], ["Y", 0.3048, 0.6388, 0.7899], ["O", 0.3211, 0.687, 0.9585], ["Y", 0.4699, 0.3439, 0.8457], ["O", 0.9637, 0.9994, 0.7266], ["O", 0.3169, 0.0093, 0.726], ["O", 0.877, 0.4504, 0.679], ["O", 0.0067, 0.7036, 0.7299], ["Y", 0.9968, 0.3563, 0.6515], ["Y", 0.5207, 0.7862, 0.9327], ["N", 0.061, 0.747, 0.962], ["O", 0.8984, 0.1963, 0.8508], ["Y", 0.9859, 0.0324, 0.6488], ["Y", 0.6616, 0.0422, 0.6477], ["O", 0.7127, 0.5082, 0.8411], ["Y", 0.1167, 0.5748, 0.7158], ["O", 0.1532, 0.3475, 0.8888], ["N", 0.8199, 0.6507, 0.7813], ["O", 0.5076, 0.5125, 0.9553], ["O", 0.3897, 0.2028, 0.6278], ["Y", 0.7239, 0.6584, 0.8753], ["N", 0.0971, 0.5686, 0.6287], ["Y", 0.4987, 0.0817, 0.8771], ["O", 0.3226, 0.6669, 0.7359], ["Y", 0.3328, 0.0163, 0.6536], ["O", 0.1639, 0.0127, 0.7894], ["N", 0.749, 0.8941, 0.6296], ["N", 0.2027, 0.2061, 0.8381], ["O", 0.0542, 0.5589, 0.7807], ["Y", 0.8658, 0.3258, 0.8858], ["Y", 0.6552, 0.1437, 0.9427], ["Y", 0.0975, 0.2281, 0.7109], ["O", 0.6693, 0.7111, 0.7291], ["O", 0.3321, 0.6809, 0.8976], ["Y", 0.965, 0.1479, 0.9422], ["O", 0.0815, 0.765, 0.8263], ["Y", 0.2049, 0.4938, 0.926], ["O", 0.5163, 0.5711, 0.8528], ["Y", 0.1331, 0.3825, 0.8436], ["O", 0.1665, 0.8713, 0.9034], ["N", 0.2166, 0.4708, 0.683], ["Y", 0.9737, 0.3259, 0.7763], ["Y", 0.1612, 0.7177, 0.8684], ["O", 0.1289, 0.8805, 0.6278], ["O", 0.4879, 0.9603, 0.9174], ["N", 0.5716, 0.1593, 0.6798], ["Y", 0.4386, 0.241, 0.7128], ["O", 0.8346, 0.6428, 0.9146], ["N", 0.7663, 0.2581, 0.6233], ["Y", 0.7399, 0.8979, 0.765], ["O", 0.9812, 0.3414, 0.73], ["O", 0.6829, 0.3599, 0.9605], ["Y", 0.6542, 0.6734, 0.6499], ["O", 0.7902, 0.5978, 0.6285], ["Y", 0.4379, 0.5723, 0.7108], ["Y", 0.9967, 0.679, 0.6523], ["O", 0.5356, 0.7447, 0.6787], ["N", 0.8125, 0.8366, 0.8445], ["O", 0.6446, 0.7861, 0.8968], ["N", 0.6165, 0.9437, 0.9679], ["O", 0.6703, 0.9976, 0.7306], ["N", 0.556, 0.7729, 0.7919], ["Y", 0.712, 0.0964, 0.8188], ["N", 0.8705, 0.1271, 0.6782], ["O", 0.6206, 0.985, 0.8581], ["N", 0.1959, 0.1238, 0.6805]]}, "structure_after_r2scan": {"lattice_angstrom": [[9.567, 5.524, 0.0], [-9.567, 5.524, 0.0], [0.0, 0.0, 47.707]], "sites_fractional": [["Ga", 0.0174, 0.5144, 0.5918], ["Ga", 0.1633, 0.8434, 0.5906], ["Ga", 0.9998, 0.0028, 0.5811], ["Ga", 0.1531, 0.3206, 0.5911], ["Ga", 0.3311, 0.6666, 0.5826], ["Ga", 0.3463, 0.1758, 0.5893], ["Ga", 0.4961, 0.5057, 0.5884], ["Ga", 0.6818, 0.8481, 0.5919], ["Ga", 0.4853, 0.9825, 0.5913], ["Ga", 0.6823, 0.3232, 0.5896], ["Ga", 0.823, 0.6535, 0.5893], ["Ga", 0.8275, 0.1828, 0.5894], ["N", 0.1716, 0.6819, 0.574], ["N", 0.3314, 0.0026, 0.5758], ["N", 0.1744, 0.1671, 0.5744], ["N", 0.3222, 0.4924, 0.575], ["N", 0.5056, 0.8295, 0.5752], ["N", 0.514, 0.3435, 0.5766], ["N", 0.6672, 0.6718, 0.5761], ["N", 0.8381, 0.0157, 0.5743], ["N", 0.651, 0.15, 0.5733], ["N", 0.8413, 0.4987, 0.5758], ["N", 0.99, 0.8275, 0.5753], ["N", 0.0004, 0.3405, 0.5754], ["Ga", 0.1654, 0.6681, 0.5334], ["Ga", 0.3337, 0.0003, 0.5347], ["Ga", 0.1699, 0.1689, 0.5333], ["Ga", 0.3314, 0.4976, 0.5336], ["Ga", 0.5026, 0.8351, 0.534], ["Ga", 0.5032, 0.3349, 0.5348], ["Ga", 0.6671, 0.6682, 0.5347], ["Ga", 0.8316, 0.0022, 0.5334], ["Ga", 0.6641, 0.1641, 0.5335], ["Ga", 0.8346, 0.4992, 0.5346], ["Ga", 0.9988, 0.8304, 0.5335], ["Ga", 0.9999, 0.3345, 0.5346], ["N", 0.0, 0.5, 0.5203], ["N", 0.1667, 0.8333, 0.5203], ["N", 0.0, 0.0, 0.5203], ["N", 0.1667, 0.3333, 0.5203], ["N", 0.3333, 0.6667, 0.5203], ["N", 0.3333, 0.1667, 0.5203], ["N", 0.5, 0.5, 0.5203], ["N", 0.6667, 0.8333, 0.5203], ["N", 0.5, 0.0, 0.5203], ["N", 0.6667, 0.3333, 0.5203], ["N", 0.8333, 0.6667, 0.5203], ["N", 0.8333, 0.1667, 0.5203], ["Ga", 0.0, 0.5, 0.4792], ["Ga", 0.1667, 0.8333, 0.4792], ["Ga", 0.0, 0.0, 0.4792], ["Ga", 0.1667, 0.3333, 0.4792], ["Ga", 0.3333, 0.6667, 0.4792], ["Ga", 0.3333, 0.1667, 0.4792], ["Ga", 0.5, 0.5, 0.4792], ["Ga", 0.6667, 0.8333, 0.4792], ["Ga", 0.5, 0.0, 0.4792], ["Ga", 0.6667, 0.3333, 0.4792], ["Ga", 0.8333, 0.6667, 0.4792], ["Ga", 0.8333, 0.1667, 0.4792], ["N", 0.1667, 0.6667, 0.4658], ["N", 0.3333, 1.0, 0.4658], ["N", 0.1667, 0.1667, 0.4658], ["N", 0.3333, 0.5, 0.4658], ["N", 0.5, 0.8333, 0.4658], ["N", 0.5, 0.3333, 0.4658], ["N", 0.6667, 0.6667, 0.4658], ["N", 0.8333, 1.0, 0.4658], ["N", 0.6667, 0.1667, 0.4658], ["N", 0.8333, 0.5, 0.4658], ["N", 0.0, 0.8333, 0.4658], ["N", 1.0, 0.3333, 0.4658], ["Ga", 0.1667, 0.6667, 0.4248], ["Ga", 0.3333, 1.0, 0.4248], ["Ga", 0.1667, 0.1667, 0.4248], ["Ga", 0.3333, 0.5, 0.4248], ["Ga", 0.5, 0.8333, 0.4248], ["Ga", 0.5, 0.3333, 0.4248], ["Ga", 0.6667, 0.6667, 0.4248], ["Ga", 0.8333, 1.0, 0.4248], ["Ga", 0.6667, 0.1667, 0.4248], ["Ga", 0.8333, 0.5, 0.4248], ["Ga", 0.0, 0.8333, 0.4248], ["Ga", 1.0, 0.3333, 0.4248], ["N", 0.0, 0.5, 0.4114], ["N", 0.1667, 0.8333, 0.4114], ["N", 0.0, 0.0, 0.4114], ["N", 0.1667, 0.3333, 0.4114], ["N", 0.3333, 0.6667, 0.4114], ["N", 0.3333, 0.1667, 0.4114], ["N", 0.5, 0.5, 0.4114], ["N", 0.6667, 0.8333, 0.4114], ["N", 0.5, 0.0, 0.4114], ["N", 0.6667, 0.3333, 0.4114], ["N", 0.8333, 0.6667, 0.4114], ["N", 0.8333, 0.1667, 0.4114], ["Ga", 0.0, 0.5, 0.3704], ["Ga", 0.1667, 0.8333, 0.3704], ["Ga", 0.0, 0.0, 0.3704], ["Ga", 0.1667, 0.3333, 0.3704], ["Ga", 0.3333, 0.6667, 0.3704], ["Ga", 0.3333, 0.1667, 0.3704], ["Ga", 0.5, 0.5, 0.3704], ["Ga", 0.6667, 0.8333, 0.3704], ["Ga", 0.5, 0.0, 0.3704], ["Ga", 0.6667, 0.3333, 0.3704], ["Ga", 0.8333, 0.6667, 0.3704], ["Ga", 0.8333, 0.1667, 0.3704], ["N", 0.1667, 0.6667, 0.3569], ["N", 0.3333, 1.0, 0.3569], ["N", 0.1667, 0.1667, 0.3569], ["N", 0.3333, 0.5, 0.3569], ["N", 0.5, 0.8333, 0.3569], ["N", 0.5, 0.3333, 0.3569], ["N", 0.6667, 0.6667, 0.3569], ["N", 0.8333, 1.0, 0.3569], ["N", 0.6667, 0.1667, 0.3569], ["N", 0.8333, 0.5, 0.3569], ["N", 0.0, 0.8333, 0.3569], ["N", 1.0, 0.3333, 0.3569], ["H", 0.3333, 1.0, 0.3356], ["H", 0.1667, 0.1667, 0.3356], ["H", 0.3333, 0.5, 0.3356], ["H", 0.5, 0.8333, 0.3356], ["H", 0.6667, 0.6667, 0.3356], ["H", 0.6667, 0.1667, 0.3356], ["H", 0.8333, 0.5, 0.3356], ["H", 0.0, 0.8333, 0.3356], ["H", 1.0, 0.3333, 0.3356], ["Ga", 0.9982, 0.4975, 0.0056], ["Ga", 0.1414, 0.8127, 0.9999], ["Ga", 0.9967, 0.999, 0.0016], ["Ga", 0.1774, 0.3333, 0.9948], ["Ga", 0.3303, 0.6663, 0.9987], ["Ga", 0.3295, 0.1479, 0.9946], ["Ga", 0.5043, 0.5087, 0.9953], ["Ga", 0.6646, 0.8505, 0.9984], ["Ga", 0.5097, 0.9853, 0.9995], ["Ga", 0.6594, 0.331, 0.0001], ["Ga", 0.8517, 0.676, 0.9985], ["Ga", 0.8362, 0.1752, 0.0017], ["N", 0.165, 0.6626, 0.0142], ["N", 0.3295, 0.9811, 0.0105], ["N", 0.1713, 0.1639, 0.0115], ["N", 0.3367, 0.5022, 0.0112], ["N", 0.4925, 0.8197, 0.0163], ["N", 0.4925, 0.3319, 0.0107], ["N", 0.6765, 0.677, 0.009], ["N", 0.8337, 0.007, 0.0142], ["N", 0.6623, 0.1661, 0.0134], ["N", 0.8288, 0.4969, 0.0134], ["N", 0.9992, 0.8388, 0.0165], ["N", 0.0099, 0.3366, 0.014], ["Ga", 0.1688, 0.6678, 0.0551], ["Ga", 0.3329, 0.9976, 0.0528], ["Ga", 0.1684, 0.1672, 0.0528], ["Ga", 0.3337, 0.5001, 0.0527], ["Ga", 0.4989, 0.8315, 0.0555], ["Ga", 0.4972, 0.3329, 0.0526], ["Ga", 0.6676, 0.6684, 0.0523], ["Ga", 0.8331, 0.0001, 0.0546], ["Ga", 0.6655, 0.1664, 0.0544], ["Ga", 0.8314, 0.4996, 0.0549], ["Ga", 0.0, 0.8344, 0.0559], ["Ga", 0.0026, 0.3328, 0.0547], ["N", 0.0, 0.5, 0.0679], ["N", 0.1667, 0.8333, 0.0679], ["N", 0.0, 0.0, 0.0679], ["N", 0.1667, 0.3333, 0.0679], ["N", 0.3333, 0.6667, 0.0679], ["N", 0.3333, 0.1667, 0.0679], ["N", 0.5, 0.5, 0.0679], ["N", 0.6667, 0.8333, 0.0679], ["N", 0.5, 0.0, 0.0679], ["N", 0.6667, 0.3333, 0.0679], ["N", 0.8333, 0.6667, 0.0679], ["N", 0.8333, 0.1667, 0.0679], ["Ga", 0.0, 0.5, 0.1089], ["Ga", 0.1667, 0.8333, 0.1089], ["Ga", 0.0, 0.0, 0.1089], ["Ga", 0.1667, 0.3333, 0.1089], ["Ga", 0.3333, 0.6667, 0.1089], ["Ga", 0.3333, 0.1667, 0.1089], ["Ga", 0.5, 0.5, 0.1089], ["Ga", 0.6667, 0.8333, 0.1089], ["Ga", 0.5, 0.0, 0.1089], ["Ga", 0.6667, 0.3333, 0.1089], ["Ga", 0.8333, 0.6667, 0.1089], ["Ga", 0.8333, 0.1667, 0.1089], ["N", 0.1667, 0.6667, 0.1223], ["N", 0.3333, 1.0, 0.1223], ["N", 0.1667, 0.1667, 0.1223], ["N", 0.3333, 0.5, 0.1223], ["N", 0.5, 0.8333, 0.1223], ["N", 0.5, 0.3333, 0.1223], ["N", 0.6667, 0.6667, 0.1223], ["N", 0.8333, 1.0, 0.1223], ["N", 0.6667, 0.1667, 0.1223], ["N", 0.8333, 0.5, 0.1223], ["N", 0.0, 0.8333, 0.1223], ["N", 1.0, 0.3333, 0.1223], ["Ga", 0.1667, 0.6667, 0.1633], ["Ga", 0.3333, 1.0, 0.1633], ["Ga", 0.1667, 0.1667, 0.1633], ["Ga", 0.3333, 0.5, 0.1633], ["Ga", 0.5, 0.8333, 0.1633], ["Ga", 0.5, 0.3333, 0.1633], ["Ga", 0.6667, 0.6667, 0.1633], ["Ga", 0.8333, 1.0, 0.1633], ["Ga", 0.6667, 0.1667, 0.1633], ["Ga", 0.8333, 0.5, 0.1633], ["Ga", 0.0, 0.8333, 0.1633], ["Ga", 1.0, 0.3333, 0.1633], ["N", 0.0, 0.5, 0.1767], ["N", 0.1667, 0.8333, 0.1767], ["N", 0.0, 0.0, 0.1767], ["N", 0.1667, 0.3333, 0.1767], ["N", 0.3333, 0.6667, 0.1767], ["N", 0.3333, 0.1667, 0.1767], ["N", 0.5, 0.5, 0.1767], ["N", 0.6667, 0.8333, 0.1767], ["N", 0.5, 0.0, 0.1767], ["N", 0.6667, 0.3333, 0.1767], ["N", 0.8333, 0.6667, 0.1767], ["N", 0.8333, 0.1667, 0.1767], ["Ga", 0.0, 0.5, 0.2178], ["Ga", 0.1667, 0.8333, 0.2178], ["Ga", 0.0, 0.0, 0.2178], ["Ga", 0.1667, 0.3333, 0.2178], ["Ga", 0.3333, 0.6667, 0.2178], ["Ga", 0.3333, 0.1667, 0.2178], ["Ga", 0.5, 0.5, 0.2178], ["Ga", 0.6667, 0.8333, 0.2178], ["Ga", 0.5, 0.0, 0.2178], ["Ga", 0.6667, 0.3333, 0.2178], ["Ga", 0.8333, 0.6667, 0.2178], ["Ga", 0.8333, 0.1667, 0.2178], ["N", 0.1667, 0.6667, 0.2312], ["N", 0.3333, 1.0, 0.2312], ["N", 0.1667, 0.1667, 0.2312], ["N", 0.3333, 0.5, 0.2312], ["N", 0.5, 0.8333, 0.2312], ["N", 0.5, 0.3333, 0.2312], ["N", 0.6667, 0.6667, 0.2312], ["N", 0.8333, 1.0, 0.2312], ["N", 0.6667, 0.1667, 0.2312], ["N", 0.8333, 0.5, 0.2312], ["N", 0.0, 0.8333, 0.2312], ["N", 1.0, 0.3333, 0.2312], ["H", 0.3333, 1.0, 0.2526], ["H", 0.1667, 0.1667, 0.2526], ["H", 0.3333, 0.5, 0.2526], ["H", 0.5, 0.8333, 0.2526], ["H", 0.6667, 0.6667, 0.2526], ["H", 0.6667, 0.1667, 0.2526], ["H", 0.8333, 0.5, 0.2526], ["H", 0.0, 0.8333, 0.2526], ["H", 1.0, 0.3333, 0.2526], ["O", 0.2891, 0.8349, 0.7812], ["Y", 0.8092, 0.9899, 0.8779], ["Y", 0.6707, 0.368, 0.6571], ["O", 0.8619, 0.2311, 0.9648], ["Y", 0.2655, 0.2625, 0.7856], ["Y", 0.7722, 0.5877, 0.7372], ["O", 0.9582, 0.9672, 0.9636], ["O", 0.192, 0.7699, 0.6798], ["O", 0.2795, 0.6261, 0.8364], ["O", 0.9996, 0.0207, 0.904], ["Y", 0.9052, 0.5432, 0.8201], ["O", 0.0042, 0.4892, 0.8543], ["O", 0.8061, 0.3202, 0.8022], ["O", 0.6487, 0.3411, 0.7386], ["N", 0.1047, 0.2536, 0.6284], ["N", 0.8816, 0.0944, 0.7887], ["Y", 0.4753, 0.7552, 0.8604], ["N", 0.5175, 0.1827, 0.8328], ["Y", 0.4683, 0.3195, 0.9375], ["O", 0.3516, 0.8995, 0.856], ["Y", 0.6099, 0.2971, 0.7876], ["O", 0.8197, 0.1327, 0.9114], ["O", 0.4798, 0.3961, 0.7975], ["Y", 0.1912, 0.1848, 0.8849], ["Y", 0.3127, 0.6937, 0.6553], ["Y", 0.3199, 0.3431, 0.653], ["N", 0.1802, 0.3295, 0.9552], ["Y", 0.6529, 0.6537, 0.8107], ["Y", 0.3038, 0.8926, 0.9405], ["O", 0.6906, 0.2867, 0.9037], ["N", 0.5267, 0.4456, 0.6824], ["Y", 0.0634, 0.7769, 0.7781], ["O", 0.0043, 0.4814, 0.9176], ["O", 0.4678, 0.5356, 0.6259], ["Y", 0.8541, 0.5102, 0.9394], ["O", 0.2986, 0.3161, 0.7369], ["Y", 0.4373, 0.9286, 0.7467], ["O", 0.5382, 0.079, 0.7809], ["Y", 0.0992, 0.9255, 0.7093], ["O", 0.1839, 0.4016, 0.794], ["Y", 0.7662, 0.9053, 0.7006], ["N", 0.4394, 0.919, 0.6301], ["O", 0.4129, 0.263, 0.8915], ["Y", 0.9886, 0.8474, 0.93], ["Y", 0.327, 0.9843, 0.8161], ["N", 0.3474, 0.1071, 0.9559], ["Y", 0.7556, 0.221, 0.7109], ["O", 0.902, 0.8261, 0.6761], ["Y", 0.991, 0.0317, 0.8206], ["Y", 0.3058, 0.648, 0.7898], ["O", 0.3168, 0.6922, 0.9592], ["Y", 0.4724, 0.3517, 0.8457], ["O", 0.9635, 0.0027, 0.7262], ["O", 0.3179, 0.0167, 0.7267], ["O", 0.8778, 0.4566, 0.6795], ["O", 0.0074, 0.7099, 0.7308], ["Y", 0.0013, 0.364, 0.6523], ["Y", 0.5223, 0.7786, 0.9328], ["N", 0.9965, 0.7002, 0.9678], ["O", 0.92, 0.1813, 0.8486], ["Y", 0.9857, 0.039, 0.6494], ["Y", 0.6615, 0.0479, 0.6481], ["O", 0.7158, 0.515, 0.8405], ["Y", 0.1144, 0.5796, 0.7171], ["O", 0.137, 0.3471, 0.89], ["N", 0.8179, 0.6449, 0.7814], ["O", 0.5118, 0.5223, 0.9561], ["O", 0.3868, 0.2061, 0.6279], ["Y", 0.7265, 0.6633, 0.8738], ["N", 0.0971, 0.5733, 0.6291], ["Y", 0.5134, 0.0957, 0.8765], ["O", 0.3224, 0.6729, 0.7364], ["Y", 0.3336, 0.0229, 0.6538], ["O", 0.1599, 0.0203, 0.7917], ["N", 0.7487, 0.8977, 0.6297], ["N", 0.2194, 0.2257, 0.8387], ["O", 0.0569, 0.5638, 0.7806], ["Y", 0.8918, 0.323, 0.8856], ["Y", 0.6683, 0.1435, 0.9412], ["Y", 0.0966, 0.2318, 0.7114], ["O", 0.6706, 0.7154, 0.7292], ["O", 0.3412, 0.68, 0.8987], ["Y", 0.9799, 0.1497, 0.9419], ["O", 0.084, 0.7614, 0.8272], ["Y", 0.2034, 0.5001, 0.9272], ["O", 0.5177, 0.5791, 0.8517], ["Y", 0.1477, 0.3944, 0.8429], ["O", 0.1577, 0.8405, 0.9072], ["N", 0.216, 0.4754, 0.6831], ["Y", 0.975, 0.3317, 0.7764], ["Y", 0.1638, 0.7155, 0.8683], ["O", 0.1306, 0.8836, 0.6278], ["O", 0.4917, 0.9661, 0.9171], ["N", 0.5721, 0.1644, 0.6795], ["Y", 0.4373, 0.2454, 0.7128], ["O", 0.8289, 0.6518, 0.9126], ["N", 0.7673, 0.262, 0.6235], ["Y", 0.739, 0.9032, 0.7638], ["O", 0.9814, 0.3461, 0.7302], ["O", 0.6631, 0.34, 0.9604], ["Y", 0.6527, 0.6757, 0.65], ["O", 0.7904, 0.6007, 0.6287], ["Y", 0.4381, 0.5768, 0.7112], ["Y", 0.9965, 0.6851, 0.6527], ["O", 0.5337, 0.7466, 0.6787], ["N", 0.814, 0.8433, 0.8428], ["O", 0.6449, 0.7886, 0.8961], ["N", 0.6108, 0.9392, 0.9676], ["O", 0.6671, 0.0001, 0.7299], ["N", 0.5578, 0.785, 0.7918], ["Y", 0.7051, 0.0895, 0.8166], ["N", 0.8726, 0.1313, 0.6784], ["O", 0.6298, 0.9966, 0.8582], ["N", 0.1997, 0.1295, 0.6809]]}, "definitions": "The barrier for holes is the channel's valence edge less the insulator's, and that for electrons is the insulator's conduction edge less the channel's. By our own rule, the glass's valence edge passes over one filled level for every 20 anions, which in oxides usually puts it 0.2 to 0.7 eV under the highest, and with nitrogen can put it further. Its conduction edge passes over up to as many empty levels that are spread over fewer than ten atoms.", "run_times": ["r²SCAN and HSE06 on the channel's crystal (4 atoms): 11 s on 16 vCPUs (Intel Xeon).", "melt, quench and vibrations of the glass with PET-MAD, 6 runs (99 atoms): 997 to 1,136 s each on 4 vCPUs (Intel Xeon).", "r²SCAN relaxation of the glass in the DFT code, 6 runs (99 atoms): 90 to 743 s each on 16 vCPUs (AMD EPYC).", "levels of the glass in the DFT code, once with HSE06 and twice with dielectric-dependent PBE0, 6 runs (99 atoms): 201 to 365 s each on 16 vCPUs (AMD EPYC).", "melt and quench of the insulator on the channel with PET-MAD, 10 runs (282 atoms): 809 to 3,004 s each on 16 vCPUs (AMD EPYC, Intel Xeon).", "r²SCAN relaxation of the stack in the DFT code, 10 runs (372 atoms): 436 to 1,652 s each on 16 vCPUs (AMD EPYC, Intel Xeon)."]}